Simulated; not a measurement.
{"formula": "C13H13ClN2OS", "space_group": "P-1", "property": "electric field gradients and quadrupole couplings", "method": {"name": "r²SCAN+rVV10", "program": "dft", "known_error": "In our tests on 74 crystals, 83 quadrupole couplings of various elements lay typically 10% from the measured ones, and within 25% four times in five, though small ones can be far off."}, "notes": ["The gradients are for atoms at rest. Vzz is the tensor's principal value of largest size. A coupling is the size of eQVzz/h, for the isotope's tabulated quadrupole moment Q (Stone, IAEA, INDC(NDS)-0833, 2021). A site's number counts its element's sites in the structure's order.", "Our tests had no ²H, and no ¹⁴N in a molecule. Where water or a CH₃, NH₃ or NH₄ group turns, a measured coupling is an average, and can be far smaller.", "The remaining notes are on the crystal's structure and ground state.", "In a crystal of molecules, the gap in r²SCAN+rVV10 was typically 35 to 45% narrower than by G₀W₀ in our tests."], "values": {"sites": {"C1": {"Vzz_1e21_V_per_m2": 2.33, "asymmetry": 0.3}, "C2": {"Vzz_1e21_V_per_m2": 3.16, "asymmetry": 0.08}, "C3": {"Vzz_1e21_V_per_m2": -3.54, "asymmetry": 0.6}, "C4": {"Vzz_1e21_V_per_m2": 1.35, "asymmetry": 0.58}, "C5": {"Vzz_1e21_V_per_m2": 2.47, "asymmetry": 0.45}, "C6": {"Vzz_1e21_V_per_m2": 4.49, "asymmetry": 0.26}, "C7": {"Vzz_1e21_V_per_m2": 2.32, "asymmetry": 0.23}, "C8": {"Vzz_1e21_V_per_m2": 2.5, "asymmetry": 0.65}, "C9": {"Vzz_1e21_V_per_m2": -3.35, "asymmetry": 0.74}, "C10": {"Vzz_1e21_V_per_m2": 2.97, "asymmetry": 0.56}, "C11": {"Vzz_1e21_V_per_m2": -0.81, "asymmetry": 0.77}, "C12": {"Vzz_1e21_V_per_m2": 2.71, "asymmetry": 0.16}, "C13": {"Vzz_1e21_V_per_m2": -0.68, "asymmetry": 0.27}, "H1": {"Vzz_1e21_V_per_m2": 2.79, "asymmetry": 0.07, "isotope": "2H", "quadrupole_coupling_size_MHz": 0.193, "highest_NQR_line_MHz": 0.148}, "H2": {"Vzz_1e21_V_per_m2": 2.72, "asymmetry": 0.07, "isotope": "2H", "quadrupole_coupling_size_MHz": 0.188, "highest_NQR_line_MHz": 0.144}, "H3": {"Vzz_1e21_V_per_m2": 2.91, "asymmetry": 0.07, "isotope": "2H", "quadrupole_coupling_size_MHz": 0.201, "highest_NQR_line_MHz": 0.154}, "H4": {"Vzz_1e21_V_per_m2": 2.97, "asymmetry": 0.2, "isotope": "2H", "quadrupole_coupling_size_MHz": 0.205, "highest_NQR_line_MHz": 0.164}, "H5": {"Vzz_1e21_V_per_m2": 2.85, "asymmetry": 0.03, "isotope": "2H", "quadrupole_coupling_size_MHz": 0.197, "highest_NQR_line_MHz": 0.149}, "H6": {"Vzz_1e21_V_per_m2": 2.57, "asymmetry": 0.04, "isotope": "2H", "quadrupole_coupling_size_MHz": 0.177, "highest_NQR_line_MHz": 0.135}, "H7": {"Vzz_1e21_V_per_m2": 2.75, "asymmetry": 0.03, "isotope": "2H", "quadrupole_coupling_size_MHz": 0.19, "highest_NQR_line_MHz": 0.144}, "H8": {"Vzz_1e21_V_per_m2": 2.83, "asymmetry": 0.03, "isotope": "2H", "quadrupole_coupling_size_MHz": 0.196, "highest_NQR_line_MHz": 0.148}, "H9": {"Vzz_1e21_V_per_m2": 2.95, "asymmetry": 0.2, "isotope": "2H", "quadrupole_coupling_size_MHz": 0.204, "highest_NQR_line_MHz": 0.163}, "H10": {"Vzz_1e21_V_per_m2": 2.89, "asymmetry": 0.07, "isotope": "2H", "quadrupole_coupling_size_MHz": 0.2, "highest_NQR_line_MHz": 0.153}, "H11": {"Vzz_1e21_V_per_m2": 2.83, "asymmetry": 0.03, "isotope": "2H", "quadrupole_coupling_size_MHz": 0.196, "highest_NQR_line_MHz": 0.148}, "H12": {"Vzz_1e21_V_per_m2": 2.85, "asymmetry": 0.07, "isotope": "2H", "quadrupole_coupling_size_MHz": 0.197, "highest_NQR_line_MHz": 0.151}, "H13": {"Vzz_1e21_V_per_m2": 2.72, "asymmetry": 0.02, "isotope": "2H", "quadrupole_coupling_size_MHz": 0.188, "highest_NQR_line_MHz": 0.142}, "O": {"Vzz_1e21_V_per_m2": -17.5, "asymmetry": 0.02, "isotope": "17O", "quadrupole_coupling_size_MHz": 10.9, "highest_NQR_line_MHz": 3.26}, "N1": {"Vzz_1e21_V_per_m2": -6.33, "asymmetry": 0.53, "isotope": "14N", "quadrupole_coupling_size_MHz": 3.13, "highest_NQR_line_MHz": 2.76}, "N2": {"Vzz_1e21_V_per_m2": -7.17, "asymmetry": 0.4, "isotope": "14N", "quadrupole_coupling_size_MHz": 3.54, "highest_NQR_line_MHz": 3.01}, "S": {"Vzz_1e21_V_per_m2": 20.8, "asymmetry": 0.59, "isotope": "33S", "quadrupole_coupling_size_MHz": 34.9, "highest_NQR_line_MHz": 18.4}, "Cl": {"Vzz_1e21_V_per_m2": 35.0, "asymmetry": 0.09, "Vzz_axis": "towards a neighbouring C", "isotope": "35Cl", "quadrupole_coupling_size_MHz": 69.0, "highest_NQR_line_MHz": 34.6}}}, "structure": {"cell": {"a": 7.221, "b": 8.055, "c": 12.473, "alpha": 73.33, "beta": 88.93, "gamma": 70.34}, "sites": [["C", "2i", -0.007, 0.112, 0.111], ["C", "2i", 0.0723, 0.982, 0.2141], ["C", "2i", 0.1174, 0.1797, 0.0391], ["C", "2i", 0.1903, 0.6281, 0.6933], ["C", "2i", 0.2741, 0.9173, 0.2452], ["C", "2i", 0.3486, 0.4879, 0.3168], ["C", "2i", 0.3191, 0.1181, 0.0684], ["C", "2i", 0.3194, 0.2262, 0.5828], ["C", "2i", 0.3264, 0.4663, 0.6622], ["C", "2i", 0.3591, 0.7699, 0.3568], ["C", "2i", 0.4225, 0.3214, 0.2754], ["C", "2i", 0.3965, 0.9858, 0.1709], ["C", "2i", 0.4727, 0.5864, 0.3377], ["H", "2i", 0.0234, 0.0708, 0.7285], ["H", "2i", 0.039, 0.6312, 0.6872], ["H", "2i", 0.1635, 0.84, 0.914], ["H", "2i", 0.0816, 0.4008, 0.6337], ["H", "2i", 0.229, 0.6206, 0.779], ["H", "2i", 0.2363, 0.7562, 0.4068], ["H", "2i", 0.1956, 0.7585, 0.6379], ["H", "2i", 0.2985, 0.2781, 0.2648], ["H", "2i", 0.4162, 0.9245, 0.4559], ["H", "2i", 0.4137, 0.1725, 0.0111], ["H", "2i", 0.4844, 0.3545, 0.1946], ["H", "2i", 0.4454, 0.0627, 0.8071], ["H", "2i", 0.538, 0.2063, 0.3333], ["O", "2i", 0.171, 0.5472, 0.3313], ["N", "2i", 0.2311, 0.3633, 0.6306], ["N", "2i", 0.4863, 0.8225, 0.4202], ["S", "2i", 0.1824, 0.1316, 0.5289], ["Cl", "2i", 0.0204, 0.3402, 0.9096]], "relaxed_in": "r²SCAN+rVV10", "starting_structure": "a measured one from the Crystallography Open Database"}, "ground_state": {"method": "r²SCAN+rVV10", "program": "dft", "energy_above_hull_meV_per_atom": 219, "magnetic_order": "none"}, "notes_on_the_results": {"notes": ["By Löwdin's projections, Cl's p orbital along the axis of Vzz holds 1.27 electrons, and the two across it 1.94 each on average. These counts move charge from anions to cations, so they compare only between sites with like neighbours, and to about 0.03 electron. In our tests such counts followed large changes of a gradient, but not always those of about 10%.", "The remaining notes are on the crystal's structure and ground state.", "Its volume ends 7% smaller than in the measured structure from which it began. The calculation leaves out thermal and zero-point expansion."]}, "run_times": {"this_property": ["r²SCAN+rVV10 single point with electric field gradients (62 atoms, 75 k-points): 32 s on 16 vCPUs (Intel Xeon).", "r²SCAN+rVV10 single point (62 atoms, 75 k-points): 28 s on 16 vCPUs (AMD EPYC).", "Together these used 16 vCPU-minutes."]}}